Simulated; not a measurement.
{"formula": "YNbO2(SeO3)2", "space_group": "Cmce", "property": "surface energy and band edges", "of": {"face": "(1 1 1)", "terminations": ["O (out of OSe), with O at 0.55 Å, O at 0.70 Å, Se (out of OSe) at 0.89 Å, 2 O at 1.14 Å, 2 O at 1.49 Å, Se (out of OSe) at 1.59 Å, 2 Y (out of Y2O) at 1.77 Å and OSe at 1.90 Å beneath it as cut", "O (out of Y2O), with O (out of OSe) at 0.14 Å, O (out of OSe) at 0.92 Å, 2 Nb at 1.35 Å, O at 1.47 Å, O at 1.62 Å, Se (out of OSe) at 1.81 Å and 2 O at 2.06 Å beneath it as cut"]}, "method": {"name": "r²SCAN on a slab", "program": "dft"}, "notes": ["The cut isn't flat, but goes round some atoms.", "The cut breaks 6.5 Y–O (2.39 to 2.40 Å) and 4.9 Nb–O (1.96 to 2.19 Å) bonds per nm², for the two new faces together.", "The slab's two sides differ, so its energy and stress are their means, and any pair of numbers is in the order of the terminations.", "The slab is bare and stoichiometric. A learned potential (PET-OMat) chose its cut.", "The remaining notes are on the crystal's structure and ground state.", "The gap in r²SCAN is typically 20 to 30% too narrow, by our tests."], "caution": "Some of these results are doubtful; see the notes after them.", "values": {"mean_surface_energy_J_per_m2": null, "ionisation_energy_eV": null, "electron_affinity_eV": null}, "structure": {"cell": {"a": 7.582, "b": 7.964, "c": 21.573}, "sites": [["Y", "8d", 0.246, 0, 0], ["Nb", "8e", 0.25, -0.0016, 0.25], ["Se", "8f", 0, 0.147, 0.1326], ["Se", "8f", 0, 0.1851, 0.4026], ["O", "8e", 0.25, 0.2729, 0.25], ["O", "8f", 0, 0.0138, 0.5655], ["O", "8f", 0, 0.0241, 0.2713], ["O", "8f", 0, 0.0753, 0.0581], ["O", "16g", 0.1759, 0.0295, 0.1581], ["O", "16g", 0.1753, 0.2469, 0.9459]], "relaxed_in": "r²SCAN", "starting_structure": "a calculated one from the Materials Cloud three-dimensional crystals database, as copied in the data set Massive Atomic Diversity", "slab": {"atoms": 144, "thickness_A": 16.0, "surface_cell": {"a": 5.5, "b": 22.26, "gamma": 89.3}}}, "ground_state": {"method": "r²SCAN", "program": "dft", "energy_above_hull_meV_per_atom": 0, "magnetic_order": "none"}, "notes_on_the_results": {"notes": ["As cut, the slab has an electric field inside, from a polar cut or from charge that passes between its sides, and it wasn't relaxed. Another termination of this face needn't have one. Such a field tilts a slab's levels, and makes its energy depend on its thickness. So its figures are unreliable, and none is given as a value."], "on_the_method": {"known_error": "None applies, since it gives no value."}}, "run_times": {"this_property": ["The learned potential PET-OMat, first guess at the structure, which DFT may not use (48 atoms): 14 s on 4 vCPUs (AMD EPYC).", "The learned potential PET-OMat, screening and relaxations of candidate slabs, 4 runs: from 4.2 min (at most 128 atoms, 1 face) to 20 min (at most 200 atoms, 11 faces) on 16 vCPUs (AMD EPYC), summing to 35 min.", "r²SCAN relaxation in a fixed cell, 7 runs (cell with vacuum): from 42 s (96 atoms, 3 k-points, 8 steps) to 5.8 min (144 atoms, 14 k-points, 9 steps) on 16 vCPUs (AMD EPYC), summing to 15 min.", "r²SCAN single point, 12 runs: from 20 s (96 atoms, 3 k-points, cell with vacuum) to 11 min (144 atoms, 30 k-points, cell with vacuum) on 16 vCPUs (AMD EPYC), summing to 28 min.", "r²SCAN single point, 3 runs (48 atoms): from 24 s (21 k-points) to 36 s (20 k-points) on 4 vCPUs (AMD EPYC), summing to 92 s.", "r²SCAN single point with band energies, 3 runs (cell with vacuum): from 2.5 min (144 atoms, 4 k-points, bands at 14 k-points) to 7.2 min (144 atoms, 30 k-points, bands at 14 k-points) on 16 vCPUs (AMD EPYC), summing to 12 min.", "r²SCAN single point with band energies, 2 runs (48 atoms, bands at 1 k-point): 15 s (15 k-points) and 20 s (18 k-points) on 4 vCPUs (AMD EPYC).", "HSE06 single point with band energies (48 atoms, 18 k-points, bands at 1 k-point): 42 s on 32 vCPUs (AMD EPYC).", "HSE06 single point, 2 runs (cell with vacuum): 2.5 min (96 atoms, 3 k-points) and 4.2 min (144 atoms, 2 k-points) on 16 vCPUs (AMD EPYC).", "Together these used 27 vCPU-hours.", "These runs were for 4 cuts of its faces together."]}}